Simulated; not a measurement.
{"formula": "K3Zn2PtO6", "space_group": "C2/m", "property": "relaxed structure and formation energy", "method": {"name": "r²SCAN", "program": "our DFT code", "known_error": "On oxides and halides in our tests, it missed measured formation enthalpies by 0.07 eV per atom and volumes by 1% on average. Its competing phases and elements may have used any of our builds. Put on one zero, their energies agreed within 0.13 meV per atom in nine of ten, but about one magnetic run in fifty ended in another state."}, "notes": ["A learned potential took the relaxation's first steps, and DFT finished it. No distortion of lower symmetry was looked for, except any that an order of spins or orbitals brings, so the crystal may be unstable against one.", "The values with spin–orbit coupling rest on a further run, with no atom moved and the spins started along c. All the others leave it out. In our tests on six compounds, our DFT code and VASP differed by 0.01 eV per atom on average in the coupling's effect on the formation energy.", "The hull is built from a list of measured and predicted phases of these elements, in the same method. Most of those were relaxed by a learned potential and then loosely by DFT, which in a few left the potential's cell as it was.", "In our tests the cohesive energies of 22 transition metals missed by 0.4 eV per atom on average, and a compound carries its elements' errors in proportion.", "The states at the Fermi level are averaged over about 0.1 eV.", "A label such as K1 counts that element's sites, in the structure's order.", "The formation energy is relative to bcc K, hcp Zn, fcc Pt and O₂ molecules.", "Our list of phases has no other structure of this formula, so none was compared.", "Without a U, r²SCAN can turn an insulating oxide or halide with moments into a metal.", "r²SCAN can give a metal moments that are too large, or that the real one lacks, and can choose the wrong order."], "caution": "Some of these results are doubtful; see the notes after them.", "values": {"formation_energy_eV_per_atom": -1.322, "energy_above_hull_meV_per_atom": 46, "cohesive_energy_eV_per_atom": 3.67, "band_gap_eV": 0.0, "states_at_fermi_level_per_eV_per_atom": 0.43, "unenhanced_sommerfeld_coefficient_mJ_per_K2_per_mol_of_atoms": 1.01, "density_g_per_cm3": 5.82, "volume_Å3_per_atom": 12.83, "magnetic_order": "ferromagnetic", "kind_of_order_is_decided_in_this_method": false, "net_moment_μB_per_formula_unit": 1.0, "formation_energy_with_spin_orbit_eV_per_atom": -1.334, "band_gap_with_spin_orbit_eV": 0.0, "states_at_fermi_level_with_spin_orbit_per_eV_per_atom": 0.55, "dimensions_of_bonding": 3, "is_polar": false, "nearest_neighbours_Å": {"Pt–O": 2.02, "Zn–O": 2.14, "K–O": 2.61}, "neighbours": {"K1": "6 O (4 at 2.61 and 2 at 2.70 Å)", "K2": "6 O (2 at 2.62, 2 at 2.63 and 2 at 2.69 Å)", "Zn": "6 O (2 at 2.14 and 4 at 2.16 Å) [ZnO₆ octahedron, angles 77 to 99°]", "Pt": "6 O at 2.02 Å [PtO₆ octahedron, angles 84 to 96°]", "O1": "1 Pt at 2.02 Å, 2 Zn at 2.16 Å and 3 K (2 at 2.63 and 1 at 2.70 Å)", "O2": "1 Pt at 2.02 Å, 2 Zn at 2.14 and 2.16 Å and 3 K (1 at 2.61, 1 at 2.62 and 1 at 2.69 Å)"}, "shortest_distances_of_other_pairs_Å": {"K–K": 3.12, "Zn–Zn": 3.16, "Zn–Pt": 3.17, "K–Zn": 3.44, "K–Pt": 3.46}, "lowest_mixture_of_other_formulas": [{"formula": "K3PtO4", "space_group": "I4/mmm", "share_of_atoms": 0.667, "formation_energy_eV_per_atom": -1.234, "structure_is_from": "Alexandria"}, {"formula": "ZnO", "space_group": "P6_3mc", "share_of_atoms": 0.333, "formation_energy_eV_per_atom": -1.636, "structure_is_from": "the Materials Project"}], "energy_above_that_mixture_meV_per_atom": 46}, "structure": {"cell": {"a": 5.497, "b": 9.541, "c": 6.145, "beta": 107.21}, "sites": [["K", "2a", 0, 0, 0], ["K", "4g", 0, 0.3278, 0], ["Zn", "4h", 0, 0.1659, 0.5], ["Pt", "2d", 0, 0.5, 0.5], ["O", "4i", 0.2448, 0, 0.6788], ["O", "8j", 0.2169, 0.3428, 0.6746]], "relaxed_in": "r²SCAN", "before_relaxation": {"source": "a guess, made by putting other elements into a known structure and scaling its cell", "space_group": "C2/m", "cell": {"a": 5.655, "b": 9.781, "c": 6.015, "beta": 108.42}, "sites": [["K", "2a", 0, 0, 0], ["K", "4g", 0, 0.3286, 0], ["Zn", "4h", 0, 0.1662, 0.5], ["Pt", "2d", 0, 0.5, 0.5], ["O", "4i", 0.2723, 0, 0.6861], ["O", "8j", 0.2078, 0.3542, 0.6847]]}}, "notes_on_the_results": {"notes": ["Through its 6 O, Zn shares edges with 3 Zn and 3 Pt. Through its 6 O, Pt shares edges with 6 Zn. That count leaves out K.", "The magnetic order is undecided, since the lowest states are too close to rank with confidence.", "Its Fermi level lies about 0.3 eV below a gap of about 2.6 eV, with 1 hole between them for every 12 atoms."]}, "run_times": {"relaxation_and_ground_state": ["The learned potential PET-MAD, first guess at the structure, which DFT may not use (12 atoms): 11 s on 4 vCPUs (AMD EPYC).", "Our DFT code, r²SCAN single point, 4 runs (12 atoms): from 11 s (120 k-points, light settings) to 22 s (144 k-points, spin-polarised, light settings) on 4 vCPUs (Intel Xeon), summing to 75 s.", "Our DFT code, r²SCAN single point, 9 runs (spin-polarised): from 11 s (24 atoms, 80 k-points, light settings) to 76 s (24 atoms, 324 k-points) on 16 vCPUs (Intel Xeon), summing to 3.7 min.", "Our DFT code, r²SCAN relaxation (12 atoms, 240 k-points, spin-polarised, 6 steps): 39 s on 16 vCPUs (Intel Xeon).", "Our DFT code, r²SCAN single point with band energies, 3 runs (12 atoms, 648 k-points, spin-polarised): from 37 s (bands at 65 k-points) to 42 s (bands at 398 k-points) on 16 vCPUs (Intel Xeon), summing to 1.9 min.", "Our DFT code, r²SCAN single point with density of states (12 atoms, 135 k-points, 1,080-point k-mesh for the density of states, spin-polarised): 17 s on 16 vCPUs (Intel Xeon).", "Our DFT code, r²SCAN+SOC single point with density of states (12 atoms, 135 k-points, 1,080-point k-mesh for the density of states): 61 s on 16 vCPUs (Intel Xeon).", "Together these used 2.1 vCPU-hours."]}}